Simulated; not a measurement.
{"formula": "MnSc2ZrS6", "space_group": "R3", "property": "phonon spectrum", "method": {"name": "harmonic phonons by finite displacements in r²SCAN", "program": "The DFT code for the forces and phonopy 4.13 for the interpolation, with our own scripts for the force constants and sums", "known_error": "In our tests of r²SCAN on magnetic insulators, mostly with a U, the highest optical frequency at Γ, without any longitudinal shift, was typically 1% from the measured one and at worst 35% (17 crystals), and the entropy, which lacks the spins' part, up to 22% too low (4)."}, "notes": ["The force constants are from frozen waves at 8 distinct wavevectors, on a superlattice that is at least 12 Å across.", "Its magnetic state has less symmetry than its space group, as has any distortion that comes with it, which can split modes, and where it makes two kinds of one named point, the softer is listed.", "The LO–TO splitting is from Born charges and ε∞ found by perturbation theory with PBEsol+U, on the crystal as relaxed in PBEsol+U, with a U of 3.9 eV on Mn, so the longitudinal modes and the highest frequency are less sure than the rest.", "The optical frequencies at Γ are without the shift of the longitudinal modes.", "The sums over the modes are given whether or not the crystal survives to each temperature, and leave out anharmonicity, thermal expansion and the spins' part.", "An instability between the calculated wavevectors could be missed, as could a weak one to a uniform strain.", "The Debye temperature is that of a Debye spectrum with the same mean frequency, and can lie far from the usual one, which rests on the sound waves.", "The dispersion's lines are in the reciprocal axes of the conventional cell, and run from Γ up to the wave that doubles the primitive cell. A point with * is interpolated, which is least sure for the lowest branches, and can make a real mode imaginary. At ζ = 0 the longitudinal modes have their shift for that direction. The moments make some equivalent directions unlike. Each line is only one of those, and its indices don't say which.", "Wavevectors q are in the reciprocal axes of the conventional cell.", "The remaining notes are on the crystal's structure and ground state.", "r²SCAN can choose the wrong magnetic order, or give one to a crystal that really has none."], "caution": "The crystal's structure or ground state is in some doubt; see the notes after the results.", "values": {"has_imaginary_modes": false, "highest_frequency_cm-1": 387, "optical_frequencies_at_gamma_cm-1": [105, 114, 114, 125, 137, 137, 145, 145, 166, 177, 177, 193, 235, 235, 240, 244, 244, 258, 258, 279, 285, 285, 296, 317, 317, 328, 353], "highest_longitudinal_frequency_at_gamma_cm-1": 377, "frequencies_at_zone_boundary_cm-1": {"q = (0, 1/2, 1)": [71, 78, 89, 96, 107, 112, 116, 133, 140, 148, 155, 166, 178, 187, 190, 222, 230, 235, 243, 250, 270, 276, 278, 287, 296, 307, 317, 330, 338, 361], "q = (1/2, 0, 1/2)": [73, 78, 85, 88, 103, 107, 135, 141, 146, 164, 172, 173, 189, 193, 197, 202, 207, 217, 238, 258, 261, 264, 270, 286, 293, 300, 326, 340, 358, 366], "q = (0, 0, 3/2)": [77, 77, 92, 92, 105, 113, 140, 140, 149, 161, 161, 179, 193, 193, 193, 210, 210, 220, 236, 236, 262, 262, 288, 299, 299, 309, 309, 326, 359, 387]}, "dispersion_cm-1": {"(ζ, 0, 0)": {"ζ = 0": [0, 0, 0, 105, 114, 118, 125, 137, 138, 145, 146, 166, 177, 191, 193, 235, 238, 240, 244, 245, 258, 279, 282, 285, 296, 314, 317, 328, 353, 374], "ζ = 3/4*": [69, 73, 97, 99, 104, 115, 121, 137, 143, 152, 167, 175, 180, 190, 199, 208, 215, 233, 238, 253, 262, 266, 282, 289, 296, 302, 319, 332, 354, 372], "ζ = 3/2": [71, 78, 89, 96, 107, 112, 116, 133, 140, 148, 155, 166, 178, 187, 190, 222, 230, 235, 243, 250, 270, 276, 278, 287, 296, 307, 317, 330, 338, 361]}, "(ζ, ζ, 0)": {"ζ = 0": [0, 0, 0, 105, 114, 118, 125, 137, 138, 145, 146, 166, 177, 191, 193, 235, 238, 240, 244, 245, 258, 279, 282, 285, 296, 314, 317, 328, 353, 374], "ζ = 1/3*": [79, 86, 88, 91, 95, 110, 121, 139, 147, 150, 161, 177, 183, 189, 196, 207, 221, 232, 235, 252, 264, 271, 276, 285, 290, 300, 323, 341, 347, 363], "ζ = 1/2": [71, 78, 89, 96, 107, 112, 116, 133, 140, 148, 155, 166, 178, 187, 190, 222, 230, 235, 243, 250, 270, 276, 278, 287, 296, 307, 317, 330, 338, 361]}, "(0, 0, ζ)": {"ζ = 0": [0, 0, 0, 105, 114, 114, 135, 137, 137, 145, 145, 177, 177, 179, 197, 235, 235, 244, 244, 258, 258, 266, 285, 285, 293, 317, 317, 328, 346, 377], "ζ = 3/4*": [48, 50, 83, 104, 106, 110, 131, 134, 138, 154, 160, 178, 180, 182, 195, 227, 227, 234, 241, 249, 261, 262, 287, 290, 292, 311, 317, 327, 355, 382], "ζ = 3/2": [77, 77, 92, 92, 105, 113, 140, 140, 149, 161, 161, 179, 193, 193, 193, 210, 210, 220, 236, 236, 262, 262, 288, 299, 299, 309, 309, 326, 359, 387]}}, "density_of_states": {"bin_width_cm-1": 20, "percent_of_modes": [0, 0, 1, 4, 8, 7, 6, 9, 6, 9, 4, 8, 5, 9, 8, 5, 5, 4, 3, 0]}, "mean_frequency_cm-1": 207, "mean_frequency_by_element_cm-1": {"Mn": 131, "Sc": 203, "Zr": 153, "S": 231}, "debye_temperature_of_the_mean_frequency_K": 398, "widest_gap_cm-1": 0, "zero_point_energy_meV_per_atom": 38.5, "vibrational_free_energy_meV_per_atom": {"50 K": 38, "100 K": 36, "200 K": 21, "298 K": -4, "600 K": -123, "1000 K": -339}, "vibrational_entropy_J_per_K_mol_atoms": {"50 K": 2.1, "100 K": 8.2, "200 K": 20.0, "298 K": 28.7, "600 K": 45.3, "1000 K": 57.8}, "isochoric_heat_capacity_J_per_K_mol_atoms": {"50 K": 5.0, "100 K": 13.0, "200 K": 20.4, "298 K": 22.7, "600 K": 24.4, "1000 K": 24.7}, "isochoric_specific_heat_at_298_K_J_per_g_K": 0.53, "mean_on_site_force_constant_N_per_m": {"Mn": 65, "Sc": 125, "Zr": 163, "S": 113}, "rms_displacement_along_one_axis_at_298_K_Å": {"Mn": 0.108, "Sc": 0.091, "Zr": 0.088, "S": 0.093}, "rms_displacement_along_one_axis_at_0_K_Å": {"Mn": 0.052, "Sc": 0.048, "Zr": 0.04, "S": 0.052}, "rms_displacement_by_axis_at_298_K_Å": {"Mn": {"c": 0.112, "perpendicular to c": 0.106}, "Sc": {"c": 0.09, "perpendicular to c": 0.091}, "Zr": {"c": 0.085, "perpendicular to c": 0.089}, "S": {"c": 0.096, "perpendicular to c": 0.091}}}, "structure": {"cell": {"a": 6.429, "c": 17.606}, "sites": [["Mn", "3a", 0, 0, 0], ["Sc", "3a", 0, 0, 0.1949], ["Sc", "3a", 0, 0, 0.6965], ["Zr", "3a", 0, 0, 0.5048], ["S", "9b", -0.0028, 0.3084, 0.6009], ["S", "9b", 0.006, 0.6918, 0.1]], "relaxed_in": "r²SCAN", "starting_structure": "a calculated one from the Alexandria database"}, "ground_state": {"method": "r²SCAN", "program": "dft", "energy_above_hull_meV_per_atom": 56, "magnetic_order": "antiferromagnetic"}, "notes_on_the_results": {"notes": ["The zone's boundary is listed only where a wave doubles the cell. The softest mode there has 35% of its kinetic energy on S, 27% on Zr, 20% on Mn and 19% on Sc. Mn moves furthest.", "The spectrum has no gap wider than 6 cm⁻¹.", "The forces are those of its calculated antiferromagnetic order at 0 K.", "The remaining notes are on the crystal's structure and ground state.", "Without a U, the gap in r²SCAN of a compound with moments on an open d shell can be several times too narrow."]}, "run_times": {"this_property": ["r²SCAN single point, 280 runs (spin-polarised): from 21 s (20 atoms, 96 k-points) to 2.1 min (40 atoms, 48 k-points) on 16 vCPUs (AMD EPYC), summing to 5.6 h.", "PBEsol+U single point (20 atoms, 24 k-points, spin-polarised): 28 s on 4 vCPUs (AMD EPYC).", "PBEsol+U single point (20 atoms, 108 k-points, spin-polarised): 40 s on 16 vCPUs (AMD EPYC).", "PBEsol+U relaxation (20 atoms, 24 k-points, spin-polarised, 6 steps): 20 s on 16 vCPUs (AMD EPYC).", "PBEsol+U single point with band energies, 4 runs (20 atoms, 108 k-points, spin-polarised): from 37 s (bands at 30 k-points) to 57 s (bands at 106 k-points) on 16 vCPUs (AMD EPYC), summing to 3.0 min.", "PBEsol+U DFPT permittivity and Born charges with their ground state (20 atoms, 48 k-points, further k-points of its own for the field's response, spin-polarised): 81 s on 16 vCPUs (AMD EPYC).", "phonopy, phonon spectrum and thermal properties from given force constants (10 atoms): 4 s on 4 vCPUs (AMD EPYC).", "phonopy, phonon density of states from given force constants (10 atoms): 2 s on 4 vCPUs (AMD EPYC).", "phonopy, phonon dispersion from given force constants (10 atoms): 1 s on 4 vCPUs (AMD EPYC).", "Together these used 90 vCPU-hours."]}}